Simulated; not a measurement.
{"formula": "Pd2In3", "space_group": "P-3m1", "property": "a structure, formation energy and energy above competing phases from up to four learned potentials", "method": {"name": "a look by learned potentials, starting from the crystal as relaxed in r²SCAN", "program": "UPET 0.3.1; MACE 0.3.16; ASE 3.30", "run_in": "the learned potential PET-MAD", "as_run": ["Learned potentials relaxed the crystal again, with its symmetry kept, so the structure and all values here come from their relaxations and not from DFT's. They give no moments and no gap. This is PET-MAD's structure."], "in_general": "Up to four learned potentials, and not DFT, relax the crystal, its elements and its likeliest competing phases: PET-MAD 1.6 and PET-OMATPES, which learned r²SCAN, and PET-OMat and MACE-MPA-0, which learned PBE. The first that suits it gives the values. None has dispersion or tells magnetic orders apart. For nine in ten dense, nonmagnetic crystals, volume was within 1% of r²SCAN's, and energy above competing phases within 25 meV per atom. ASE relaxes each structure, and our own scripts compare their energies. A gas is taken as a solid, with a fixed correction to r²SCAN's gas in the potentials that learned that functional."}, "notes": ["potential | learned from | space group | volume (Å³ per atom) | formation energy (eV per atom) | height above the lowest mixture (meV per atom)", "Fixed settings of the potentials' relaxations of a crystal and its competing phases, unless a run says otherwise: BFGS moves the atoms and the cell together, in steps of up to 0.15 Å, until the forces are under 0.003 eV/Å or ten energies in a row lie within 0.04 meV per atom. It stops after 300 steps, or fewer in a cell of over 20 atoms, and has then settled only if its energy moved by under 2 meV per atom in the last fifth of those steps."], "structure": {"cell": {"a": 4.562, "c": 5.536}, "sites": [["Pd", "2d", "1/3", "2/3", 0.149], ["In", "1a", 0, 0, 0], ["In", "2d", "1/3", "2/3", 0.6443]], "relaxed_in": "r²SCAN", "starting_structure": "a calculated one from the Materials Project"}, "values": {"volume_in_a_learned_potential_at_its_own_relaxed_structure_in_Å³_per_atom": 19.93, "formation_energy_in_a_learned_potential_at_its_own_relaxed_structures_in_eV_per_atom": -0.561, "energy_above_competing_phases_in_a_learned_potential_at_its_own_relaxed_structures_in_meV_per_atom": -43}, "notes_on_the_results": {"notes": ["Learned potentials relaxed the crystal again, with its symmetry kept, so the structure and all values here come from their relaxations and not from DFT's. They give no moments and no gap. This is PET-MAD's structure.", "Relaxed Pd₂In₃: space group P-3m1, 5 atoms in the primitive cell, 19.93 Å³ per atom, 9.29 g/cm³", "{\"group\": \"P-3m1\", \"cell\": {\"a\": 4.566, \"c\": 5.52}, \"sites\": [[\"Pd\", \"2d\", \"1/3\", \"2/3\", 0.1509], [\"In\", \"1a\", 0, 0, 0], [\"In\", \"2d\", \"1/3\", \"2/3\", 0.6455]]}", "Neighbours: Pd has 8 In at 2.73 to 2.87 Å and 3 Pd at 3.12 Å. In1 has 6 Pd at 2.76 Å and 6 In at 3.28 Å. In2 has 5 Pd (1 at 2.73, 1 at 2.79 and 3 at 2.87 Å) and 6 In (3 at 3.09 and 3 at 3.28 Å).", "PET-MAD | r²SCAN | P-3m1 | 19.93 | −0.561 | −43", "PET-OMATPES | r²SCAN | P-3m1 | 20.07 | −0.546 | −30", "PET-OMat | PBE | P-3m1 | 20.82 | −0.467 | −16", "MACE-MPA-0 | PBE | P-3m1 | 20.64 | −0.476 | −28", "Each potential's energies are on its own scale. It relaxed the elements too, and the listed phases that were likeliest to compete: 8 compounds of other formulas. In PET-MAD the energy above these competing phases is −43 meV per atom, which is the height above the mixture.", "In each potential, the lowest mixture is 60% PdIn₂ (structure by analogy, space group Fm-3m) and 40% PdIn (structure by analogy, space group P2_13), by atoms.", "Relaxing the crystal took 10 steps in PET-MAD, 10 steps in PET-OMATPES (from PET-MAD's result), 12 steps in PET-OMat and 11 steps in MACE-MPA-0."]}, "run_times": {"this_calculation": ["The learned potentials MACE-MPA-0, PET-MAD, PET-OMat and PET-OMATPES, relaxation in each, 13 runs: from 15 s (5 atoms) to 36 s (22 atoms) on 4 vCPUs, summing to 5.6 min."]}}